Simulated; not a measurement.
{"material": "amorphous Ta₅₆Ti₄₄ oxide", "family": "optical oxide films and glasses", "design": {"base": "Ta", "second": "Ti", "second_percent": 44, "third": null, "third_percent": 0, "fourth": null, "fourth_percent": 0}, "nominal_atomic_percent": {"O": 69.51, "Ta": 17.07, "Ti": 13.41}, "method": "The learned potential PET-MAD-S 1.6 cooled 6 melts of about 100 atoms (starting temperature 3600 to 4200 K) at 80 to 93 K/ps, with its pressure corrected to DFT's, to 45% of their starting temperature, and then to 300 K in a few ps. r²SCAN+rVV10 then relaxed each glass's atoms and volume at 0 K. Springs kept the hot anions from pairing. So fast a quench leaves more disorder than a real glass has, and the composition may really crystallise or unmix. VASP then calculated the cells in r²SCAN+rVV10 at one k-point, without spin. A learned potential proposes how the ions follow a strain or a field, and directions in which it slides are pinned. That can leave one cell's modulus a fifth too high. The moduli are Voigt's averages, an upper bound. Neighbours are counted within 1.32 times the cation's usual distance to its three nearest anions, and their means are over the cations. The mean bond length averages each kind of bond's median. The formation energy is from the elements' crystals and molecules, with no correction. The electrons' responses are plain r²SCAN's. The spectrum is of independent electrons on a finer mesh, with the empty bands raised by HSE06's shift. Tauc's line is fitted where α is 30,000 to 200,000 per cm, and no gap is given where it ends well below the cells' lowest transitions. The index is at 633 nm, from ε∞ in a finite field, with that spectrum's dispersion.", "check_against_measurements": {"summary": "Against measurements on dense films and bulk glasses of oxides and oxynitrides, this method's mean error, and its root-mean-square error in a change, were: density 1% low and 5% (45 cases); Young's modulus 18% low and 21% (29 cases); index 1% high and 3% (34 cases); dielectric constant κ 3% low and 37% (76 cases); Tauc gap 13% low and 23% (31 cases, and 1 with no value). Over amorphous materials of all sorts, they were 1% high and 2% for 50 bond lengths, and 1% high and 13% for 53 coordination numbers. No formation energy or thermal conductivity was compared.", "properties": {"density": {"bar": "met", "least_change_taken_as_resolved": "12%"}, "Young's modulus": {"bar": "missed, with an error in a change of 21% (23% among films), against a bar of 11% and 64% for predicting no change", "least_change_taken_as_resolved": "26%"}, "refractive index": {"bar": "missed, with an error in a change of 4.1% among films, against a bar of 3.5% and 19% for predicting no change", "least_change_taken_as_resolved": "7%"}, "dielectric constant κ": {"bar": "missed, with an error in a change of 37% (45% among films), against a bar of 15% and 90% for predicting no change", "least_change_taken_as_resolved": "57%"}, "Tauc gap": {"bar": "missed, with an error in a change of 23%, against a bar of 9% and 39% for predicting no change", "least_change_taken_as_resolved": "26%"}, "mean bond length": {"bar": "missed, with an error in a change of 2.7% among films, against a bar of 2% and 22% for predicting no change", "least_change_taken_as_resolved": "4%"}, "mean coordination number": {"bar": "missed, with an error in a change of 13% (15% among films), against a bar of 10% and 69% for predicting no change", "least_change_taken_as_resolved": "17%"}}}, "density_g_per_cm3": {"mean": 6.269, "standard_error": 0.112, "cells": 6}, "youngs_modulus_gpa": {"mean": 97.187, "standard_error": 5.967, "cells": 6}, "refractive_index": {"mean": 2.222, "standard_error": 0.025, "cells": 4}, "static_dielectric_constant": {"mean": 22.828, "standard_error": 0.89, "cells": 4}, "tauc_gap_ev": {"mean": 4.272, "standard_error": 0.094, "cells": 4}, "mean_coordination": {"mean": 5.59, "standard_error": 0.064, "cells": 6}, "mean_bond_length_angstrom": {"mean": 1.943, "standard_error": 0.007, "cells": 6}, "formation_energy_ev_per_atom": {"mean": -3.127, "standard_error": 0.005, "cells": 6}, "neighbours": {"O": {"Ta": {"number": 1.42, "median_distance_angstrom": 1.962}, "Ti": {"number": 1.034, "median_distance_angstrom": 1.916}}, "Ta": {"O": {"number": 5.804, "median_distance_angstrom": 1.962}}, "Ti": {"O": {"number": 5.321, "median_distance_angstrom": 1.916}}}, "spectrum": {"note": "Near and below the gap it includes the defect states that so fast a quench leaves.", "photon_energy_ev": [3.3, 3.8, 4.3, 4.8, 5.3, 5.8, 6.3, 6.8, 7.3], "epsilon_2": [0.0, 0.0, 0.048, 0.973, 3.362, 5.116, 5.886, 5.965, 5.69]}, "notes_on_the_results": {"remarks": ["HSE06's highest filled and lowest empty levels at Γ, which may be a defect's, lie 4.40, 4.59, 4.23, 4.29 eV apart in the cells. It puts the six levels on each side of the gap 1.17 eV further apart, on average, than r²SCAN does.", "Tauc's line is fitted to the cells' mean r²SCAN spectrum of independent electrons, raised by that much, where α is 30,000 to 200,000 cm⁻¹. α first reaches 10,000 cm⁻¹ at 4.40 eV and 100,000 cm⁻¹ at 4.90 eV.", "The cells' own indices are 2.189, 2.181, 2.288, 2.230, and those cells' mean density is 6.267 g/cm³."]}, "run_times": ["melt and quench on the learned potential PET-MAD-S 1.6 (with VASP's single points, to correct its pressure), 6 runs (98 to 102 atoms): 7,390 to 12,454 s each on 4 vCPUs (AMD EPYC).", "r²SCAN+rVV10 relaxation in VASP, 6 runs (98 to 102 atoms): 874 to 1,801 s each on 16 vCPUs (AMD EPYC).", "r²SCAN response to a field in VASP, 4 runs (98 to 102 atoms): 1,545 to 3,071 s each on 16 vCPUs (AMD EPYC).", "r²SCAN+rVV10 force constants in VASP, 4 runs (98 to 102 atoms): 515 to 866 s each on 16 vCPUs (AMD EPYC).", "r²SCAN+rVV10 elastic constants in VASP, 6 runs (98 to 102 atoms): 950 to 1,437 s each on 16 vCPUs (AMD EPYC).", "HSE06 levels in VASP, 4 runs (98 to 102 atoms): 228 to 452 s each on 16 vCPUs (AMD EPYC, Intel Xeon).", "r²SCAN optical spectrum in VASP, 4 runs (98 to 102 atoms): 509 to 1,140 s each on 16 vCPUs (AMD EPYC, Intel Xeon).", "r²SCAN response to a field in VASP (again, by damped steps, as the Born charges had missed their sum rule) (98 atoms): 3,509 s on 16 vCPUs (AMD EPYC)."]}